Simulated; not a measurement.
{"material": "amorphous SiO₂/largely crystalline HfO₂ with an oxide layer of 75% Zr and 25% Ti", "family": "dipole layers between amorphous silica and largely crystalline hafnia", "design": {"dopant": "Zr", "codopant": "Ti", "share": 25}, "added_cations_1e14_per_cm2": {"Ti": 1.81, "Zr": 5.44}, "method": "Learned potentials made this structure. NEP89 quenched the two films, and PET-MAD relaxed them, and then, with every mass set to 25 u, melted the middle of the stack at 5000 K, held it at 3200 K for 4.5 ps, cooled it to 1400 K in 9 ps and then to 100 K, and relaxed it. r²SCAN at 500 eV (PAW, Γ point, dipole correction) then relaxed it for up to 12 steps, towards 0.12 eV/Å. Atoms tagged 0 stayed where the potentials put them, and those tagged 2 moved as one body. The undoped stacks' and crystalline oxides' values were calculated beforehand in the DFT code, with the same PAW files. A threshold shift is the vacuum step of a blank, which is the same stack with a layer of HfO₂, less this stack's.", "check_against_measurements": "This method missed its check: for six elements, differences between mean shifts were 0.32 V off, where 0.25 was allowed and predicting no change gives 0.44. That supports a large change's direction, and not its size. The other quantities are unchecked. Measured with Ti alone, in other stacks: about +0.25 V for 1 nm of its oxide (Maeng et al., Applied Physics Letters 96, 082905, 2010). No measured shift was compared for Zr.", "limits": "There is no silicon channel, gate metal or fixed charge, and the layer was put at the interface by hand. The potentials have no explicit long-range electrostatics. PET-MAD's energies favour large dipoles more than r²SCAN's do, so it probably exaggerates differences between layers. The slab's free faces can set its gap. The melt's height is fixed by an assumed volume for each oxide, which the added thickness mostly repeats.", "note": "This is one small glass. Its step scatters from glass to glass by 0.6 to 1.2 V, depending on the layer, so only the mean of many is a prediction. A state's shares are as the DFT code divides it among the atoms, and another division would give other shares.", "zero_of_the_shifts": "The blank only adds HfO₂ to HfO₂, which should shift nothing, yet its vacuum step lies 0.26 ± 0.05 V from that of the stack with no layer, for an unknown cause. So the zero of these shifts is unsure by about that much, and those from the blank were mostly more negative than the measured ones. This layer's mean shift is negative from the blank and positive from the stack with no layer, so the calculation doesn't show which way it moves a threshold.", "threshold_shift_of_all_cells_V": {"mean": -0.047, "standard_error": 0.061, "cells": 127, "mean_from_the_stack_with_no_layer": 0.218}, "r2SCAN": {"vacuum_step_hafnia_less_silica_eV": -1.454, "slab_gap_eV": 3.155, "highest_filled_state_shares": {"O": 0.96, "Si": 0.0, "Hf": 0.04, "Ti": 0.0, "Zr": 0.0}, "lowest_empty_state_shares": {"O": 0.2, "Si": 0.0, "Hf": 0.04, "Ti": 0.74, "Zr": 0.02}, "threshold_shift_V": -0.164, "largest_force_left_eV_per_angstrom": 0.03, "dopants": {"Ti": {"effective_coordination_number": 4.48, "oxygen_bond_angstrom": 1.906, "share_of_its_oxygens_on_Si": 0.11, "share_of_its_oxygens_on_Hf": 0.89}, "Zr": {"effective_coordination_number": 5.04, "oxygen_bond_angstrom": 2.067, "share_of_its_oxygens_on_Si": 0.33, "share_of_its_oxygens_on_Hf": 0.7}}, "Si_O_Si_bridges": 42, "oxygens_on_one_Si": 12, "O_O_bonds": 0}, "structure_from_the_learned_potentials": {"cell_angstrom": [10.5, 10.5, 29.0], "elements": "O O O O Si O Si O O O O O Si O O Si Si Si O Si Si O O O Si O Si O O Si O O O Si O O O O O Si Si O O Si O O O O O Si Si O O O O O O Si Si O Si O O O Si Si O O Si O O Si O O Hf Hf O O O O O O O O O Hf Hf O Hf O Hf Hf Hf Hf O O Hf O Hf O O O O O O O O Hf Hf O Hf Hf Hf O O O Hf O O O O O O Hf O Hf O O O O O O Hf Hf O O O Hf O O O O Hf Hf Ti O O O O O O Zr Zr O O O O Zr O Zr O O Ti O O Zr Zr O", "tags": "101100001101111010111001000011101101111100010001011101000000111001010010112112121122211212111222212212111212222211222221211211111212212111122212111111111111111111111111", "positions_angstrom": [[4.882, 6.018, 10.372], [8.443, 6.073, 7.776], [8.604, 5.214, 17.063], [5.543, 0.2, 12.061], [9.724, 2.888, 8.257], [2.887, 0.908, 7.961], [4.263, 3.494, 6.929], [10.034, 6.24, 5.766], [0.742, 9.076, 10.134], [3.25, 5.39, 15.809], [4.219, 4.968, 6.262], [8.943, 6.44, 10.459], [3.428, 1.817, 9.171], [2.442, 5.056, 10.097], [0.526, 3.721, 11.363], [7.697, 0.242, 5.787], [4.125, 6.808, 15.75], [8.454, 5.959, 6.142], [6.891, 1.814, 10.295], [2.086, 3.713, 10.932], [4.544, 3.869, 12.814], [3.634, 6.554, 8.124], [2.22, 6.694, 5.96], [0.123, 1.258, 11.969], [1.938, 1.7, 6.875], [7.77, 4.581, 5.552], [6.352, 8.117, 6.046], [4.83, 7.526, 5.902], [7.526, 4.339, 9.782], [5.932, 0.535, 10.535], [8.544, 3.06, 11.876], [3.028, 2.708, 6.173], [8.912, 8.835, 8.941], [8.727, 5.354, 9.238], [8.655, 2.882, 7.069], [9.543, 2.042, 9.657], [4.563, 5.491, 12.955], [3.1, 3.504, 12.187], [2.465, 9.629, 12.11], [9.949, 2.496, 11.187], [7.491, 9.409, 8.43], [9.236, 10.458, 5.343], [0.541, 7.594, 7.86], [1.811, 8.427, 11.192], [6.641, 9.567, 5.314], [3.904, 3.24, 8.521], [10.012, 4.357, 8.892], [6.632, 9.814, 9.74], [6.643, 8.289, 7.629], [3.435, 6.282, 9.691], [7.166, 3.248, 10.967], [4.984, 7.941, 12.197], [7.672, 0.173, 7.421], [1.173, 7.425, 12.286], [0.144, 10.117, 7.628], [0.609, 8.67, 5.459], [5.844, 3.1, 6.758], [0.024, 8.908, 8.708], [0.727, 7.261, 6.26], [7.322, 1.73, 5.234], [8.321, 6.823, 11.95], [2.249, 2.299, 10.149], [2.88, 7.667, 10.286], [1.306, 0.767, 5.703], [0.179, 10.134, 5.998], [5.338, 6.425, 11.877], [0.671, 2.4, 7.676], [6.904, 6.057, 12.017], [3.73, 6.478, 6.526], [7.495, 7.1, 5.5], [4.523, 0.912, 9.856], [7.357, 3.101, 6.141], [3.274, 7.484, 17.082], [0.698, 4.084, 17.512], [7.484, 7.12, 23.337], [0.619, 2.362, 16.367], [0.248, 7.27, 17.647], [8.632, 1.871, 23.765], [6.812, 0.213, 18.446], [8.958, 3.622, 21.952], [8.074, 0.671, 13.624], [10.235, 8.858, 20.21], [3.381, 5.367, 23.763], [0.984, 3.618, 21.76], [0.945, 8.87, 23.718], [1.068, 10.399, 19.634], [9.188, 4.312, 18.666], [8.633, 8.869, 23.766], [8.438, 2.164, 14.899], [6.232, 3.623, 21.753], [6.354, 10.487, 16.378], [4.769, 0.176, 19.305], [6.878, 7.129, 19.61], [7.484, 3.62, 23.339], [3.387, 8.874, 23.762], [6.191, 8.872, 23.707], [4.823, 8.873, 22.232], [10.113, 5.452, 20.028], [10.075, 8.871, 22.243], [3.386, 1.871, 23.761], [0.536, 5.954, 15.249], [3.703, 3.62, 21.944], [1.858, 0.93, 16.848], [5.602, 7.17, 18.215], [4.534, 10.172, 17.273], [3.708, 7.121, 21.952], [6.168, 9.522, 14.583], [4.823, 1.872, 22.232], [7.487, 0.119, 23.339], [0.942, 1.872, 23.72], [10.075, 1.872, 22.244], [2.237, 3.619, 23.342], [8.691, 0.965, 18.592], [2.215, 5.935, 18.964], [8.956, 7.124, 21.947], [6.187, 5.371, 23.709], [2.237, 7.12, 23.343], [6.234, 7.119, 21.751], [0.986, 7.123, 21.758], [8.216, 8.053, 18.391], [3.707, 0.123, 21.945], [4.929, 5.516, 20.101], [10.159, 1.459, 19.895], [2.241, 0.12, 23.344], [9.248, 2.11, 17.024], [1.622, 5.817, 16.955], [4.646, 3.233, 14.287], [5.125, 1.997, 20.066], [10.037, 9.393, 13.48], [0.939, 5.375, 23.711], [7.876, 2.817, 19.147], [8.629, 5.373, 23.762], [4.82, 5.37, 22.234], [6.01, 3.764, 19.538], [6.191, 1.873, 23.706], [6.659, 1.846, 15.901], [2.218, 8.537, 19.458], [0.288, 7.564, 14.046], [8.29, 9.963, 16.137], [8.96, 0.12, 21.953], [0.985, 0.12, 21.763], [6.234, 0.12, 21.753], [0.679, 7.163, 19.666], [10.071, 5.374, 22.238], [9.339, 8.532, 17.091], [4.964, 8.794, 20.097], [8.996, 7.664, 15.345], [0.04, 1.274, 14.784], [7.971, 8.358, 12.426], [2.862, 0.602, 19.349], [7.522, 5.28, 19.517], [4.469, 9.504, 13.221], [8.957, 5.367, 15.121], [9.271, 6.241, 13.156], [10.149, 10.083, 18.004], [5.614, 6.178, 15.656], [5.832, 3.502, 11.868], [5.622, 4.135, 15.757], [3.84, 8.093, 14.79], [0.995, 0.224, 13.371], [1.153, 8.81, 15.399], [5.375, 3.773, 17.672], [8.094, 9.428, 13.959], [7.434, 4.008, 14.732], [3.024, 0.156, 14.4], [2.733, 9.732, 16.144], [3.831, 7.179, 19.156], [9.945, 3.609, 15.0]]}, "structure_after_r2SCAN": {"cell_angstrom": [10.5, 10.5, 29.0], "elements": "O O O O Si O Si O O O O O Si O O Si Si Si O Si Si O O O Si O Si O O Si O O O Si O O O O O Si Si O O Si O O O O O Si Si O O O O O O Si Si O Si O O O Si Si O O Si O O Si O O Hf Hf O O O O O O O O O Hf Hf O Hf O Hf Hf Hf Hf O O Hf O Hf O O O O O O O O Hf Hf O Hf Hf Hf O O O Hf O O O O O O Hf O Hf O O O O O O Hf Hf O O O Hf O O O O Hf Hf Ti O O O O O O Zr Zr O O O O Zr O Zr O O Ti O O Zr Zr O", "tags": "101100001101111010111001000011101101111100010001011101000000111001010010112112121122211212111222212212111212222211222221211211111212212111122212111111111111111111111111", "positions_angstrom": [[4.954, 6.019, 10.326], [8.443, 6.073, 7.776], [9.005, 5.204, 16.994], [5.664, 0.306, 12.021], [9.724, 2.888, 8.257], [2.887, 0.908, 7.961], [4.263, 3.494, 6.929], [10.034, 6.24, 5.766], [0.792, 9.102, 10.102], [3.522, 5.434, 15.715], [4.219, 4.968, 6.262], [9.016, 6.45, 10.412], [3.419, 1.828, 9.17], [2.476, 5.11, 10.112], [0.537, 3.777, 11.342], [7.697, 0.242, 5.787], [4.359, 6.861, 15.524], [8.454, 5.959, 6.142], [6.911, 1.87, 10.18], [2.098, 3.76, 10.925], [4.582, 3.922, 12.738], [3.634, 6.554, 8.124], [2.22, 6.694, 5.96], [0.19, 1.331, 12.011], [1.938, 1.7, 6.875], [7.77, 4.581, 5.552], [6.352, 8.117, 6.046], [4.83, 7.526, 5.902], [7.534, 4.382, 9.746], [5.967, 0.597, 10.473], [8.563, 3.088, 11.829], [3.028, 2.708, 6.173], [8.914, 8.841, 8.954], [8.75, 5.366, 9.217], [8.655, 2.882, 7.069], [9.58, 2.039, 9.661], [4.62, 5.548, 12.885], [3.116, 3.552, 12.179], [2.546, 9.664, 12.041], [9.988, 2.523, 11.179], [7.491, 9.409, 8.43], [9.236, 10.458, 5.343], [0.541, 7.594, 7.86], [1.902, 8.464, 11.113], [6.641, 9.567, 5.314], [3.904, 3.24, 8.521], [10.012, 4.357, 8.892], [6.624, 9.837, 9.718], [6.643, 8.289, 7.629], [3.494, 6.307, 9.687], [7.193, 3.278, 10.906], [5.133, 8.005, 12.061], [7.672, 0.173, 7.421], [1.296, 7.417, 12.168], [0.144, 10.117, 7.628], [0.609, 8.67, 5.459], [5.844, 3.1, 6.758], [0.024, 8.908, 8.708], [0.727, 7.261, 6.26], [7.322, 1.73, 5.234], [8.407, 6.835, 11.896], [2.253, 2.337, 10.15], [3.002, 7.739, 10.225], [1.306, 0.767, 5.703], [0.179, 10.134, 5.998], [5.438, 6.464, 11.81], [0.671, 2.4, 7.676], [6.991, 6.062, 11.997], [3.73, 6.478, 6.526], [7.495, 7.1, 5.5], [4.516, 0.936, 9.867], [7.357, 3.101, 6.141], [3.558, 7.618, 16.832], [1.012, 4.082, 17.414], [7.928, 7.385, 23.077], [0.751, 2.309, 16.363], [0.582, 7.412, 17.414], [9.076, 2.136, 23.505], [7.063, 0.326, 18.222], [9.402, 3.887, 21.692], [8.22, 0.781, 13.409], [10.678, 9.166, 19.948], [3.825, 5.632, 23.503], [1.428, 3.883, 21.5], [1.389, 9.135, 23.458], [1.46, 10.714, 19.218], [9.568, 4.395, 18.64], [9.077, 9.134, 23.506], [8.642, 2.189, 14.774], [6.676, 3.888, 21.493], [6.543, 10.535, 16.198], [5.056, 0.401, 19.12], [7.158, 7.259, 19.374], [7.928, 3.886, 23.079], [3.831, 9.139, 23.502], [6.635, 9.137, 23.447], [5.267, 9.138, 21.972], [10.512, 5.715, 19.803], [10.519, 9.136, 21.983], [3.83, 2.136, 23.501], [0.836, 5.962, 15.086], [4.147, 3.886, 21.684], [1.92, 0.784, 17.03], [5.916, 7.41, 17.912], [4.718, 10.326, 17.113], [4.152, 7.386, 21.692], [6.257, 9.608, 14.414], [5.267, 2.138, 21.972], [7.931, 0.384, 23.079], [1.386, 2.137, 23.46], [10.519, 2.137, 21.984], [2.681, 3.884, 23.082], [8.9, 1.083, 18.572], [2.565, 6.164, 18.775], [9.4, 7.389, 21.687], [6.631, 5.636, 23.449], [2.681, 7.386, 23.083], [6.678, 7.384, 21.491], [1.43, 7.388, 21.498], [8.564, 8.125, 18.248], [4.151, 0.388, 21.685], [5.359, 5.808, 19.838], [10.567, 1.767, 19.58], [2.685, 0.385, 23.084], [9.358, 2.155, 16.918], [1.87, 5.822, 16.817], [4.758, 3.27, 14.196], [5.523, 2.21, 19.844], [10.127, 9.396, 13.344], [1.383, 5.64, 23.451], [8.166, 2.952, 19.07], [9.073, 5.638, 23.502], [5.264, 5.635, 21.974], [6.37, 3.967, 19.322], [6.635, 2.138, 23.446], [6.835, 1.876, 15.693], [2.571, 8.852, 18.98], [0.438, 7.579, 13.925], [8.441, 9.914, 15.776], [9.404, 0.386, 21.693], [1.429, 0.385, 21.503], [6.678, 0.385, 21.492], [1.033, 7.441, 19.401], [10.515, 5.639, 21.978], [9.587, 8.621, 16.874], [5.308, 9.0, 19.853], [9.261, 7.563, 15.304], [0.197, 1.21, 14.804], [8.065, 8.382, 12.281], [3.225, 0.989, 19.264], [7.9, 5.442, 19.343], [4.57, 9.557, 13.094], [9.247, 5.363, 15.053], [9.401, 6.276, 13.074], [10.193, 10.24, 17.752], [5.855, 6.261, 15.413], [5.846, 3.54, 11.776], [5.841, 4.213, 15.559], [3.962, 8.1, 14.552], [1.113, 0.211, 13.339], [1.307, 8.933, 15.174], [5.705, 3.916, 17.476], [8.181, 9.554, 13.738], [7.692, 4.062, 14.644], [3.159, 0.211, 14.374], [2.916, 9.7, 16.072], [4.171, 7.435, 18.867], [10.213, 3.571, 14.936]]}, "run_times": ["melt and quench of 2 cells with the learned potential PET-MAD, 64 runs (168 atoms): 2,771 to 4,837 s each on 4 vCPUs (AMD EPYC, Intel Xeon).", "r²SCAN relaxation, 128 runs (168 atoms): 106 to 725 s each on 16 vCPUs (AMD EPYC, Intel Xeon).", "HSE06 single point, 4 runs (168 atoms): 511 to 561 s each on 16 vCPUs (AMD EPYC)."]}